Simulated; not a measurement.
{"formula": "SmZn", "space_group": "Pm-3m", "property": "phonon-limited electrical resistivity", "method": {"name": "An attempt at harmonic phonons and their coupling to each spin's electrons by linear response in PBEsol, without spin–orbit coupling", "program": "our DFT code", "known_error": "It leaves out magnons and disorder of the spins, and in our tests it gave 0.24 to 0.79 times the measured resistivities of seven magnets that are ordered at 300 K, and Fe's current a polarisation of 21%, against 77% measured in a film (arXiv:2412.20531), but no crystal in those tests has 4f moments."}, "notes": ["It's in PBEsol since we don't run r²SCAN's linear response on magnets.", "The remaining notes are on the crystal's structure and ground state.", "Sm is calculated as trivalent, with its 4f electrons held in the core, so their moment and levels are left out. Its PAW file is pslibrary's, regenerated with an added f projector that was set by agreement with VASP."], "caution": "The crystal's structure or ground state is in some doubt; see the notes after the results.", "values": {"resistivity_300K_microohm_cm": null}, "structure": {"cell": {"a": 3.619}, "sites": [["Sm", "1a", 0, 0, 0], ["Zn", "1b", 0.5, 0.5, 0.5]], "relaxed_in": "r²SCAN", "starting_structure": "a measured one from the Crystallography Open Database"}, "ground_state": {"method": "r²SCAN", "program": "our DFT code", "energy_above_hull_meV_per_atom": 0, "magnetic_order_without_4f_moments": "ferromagnetic", "kind_of_order_is_decided_in_this_method": false}, "notes_on_the_results": {"notes": ["No value is given. PBEsol loses its moments, so the response would be of another state than the ground state's. Either state may be the real one.", "The remaining notes are on the crystal's structure and ground state.", "The magnetic order is undecided, since the lowest states are too close to rank with confidence. DFT often gives a metal weak moments, outside its 4f shells, that the real one lacks, so this one's may not be real. In the real crystal, ordered 4f spins can induce such weak moments, and set their order."]}, "run_times": {"this_property": ["Our DFT code, PBEsol single point (2 atoms, 256 k-points, spin-polarised): 2 s on 4 vCPUs (Intel Xeon Platinum 8488C).", "Our DFT code, PBEsol relaxation, 3 runs (2 atoms): from 17 s (2,048 k-points, 5 steps) to 21 s (4,394 k-points, spin-polarised, 2 steps) on 4 vCPUs (Intel Xeon), summing to 55 s.", "Together these used 3.8 vCPU-minutes."]}}